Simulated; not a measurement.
{"formula": "BaPt(BO3)2", "space_group": "R-3", "property": "spin–orbit splittings at the band edges", "method": {"name": "r²SCAN with spin–orbit coupling", "program": "dft", "known_error": "In our tests on 11 semiconductors with no atom heavier than tellurium, r²SCAN's split-off energies were typically 5% under the measured ones (in Carrier and Wei, arXiv:cond-mat/0403409), while its gaps are usually too narrow, and its spin splittings have had only one test against measurement (Sakano et al., arXiv:1205.3005)."}, "notes": ["The bands, and so the gap, were made self-consistent with spin–orbit coupling, with no atom moved.", "The crystal has an inversion, which with time reversal keeps every level twofold, so no band's spins are split.", "Coordinates of k are in the reciprocal axes of the conventional cell.", "The remaining notes are on the crystal's structure and ground state.", "In our tests on compounds of Rh, Ir, Pd, Pt or Au with oxygen or a halogen, the gap in r²SCAN was typically 30 to 50% narrower than HSE06's, which may itself be too wide."], "structure": {"cell": {"a": 4.919, "c": 17.923}, "sites": [["Ba", "3a", 0, 0, 0], ["Pt", "3b", 0, 0, 0.5], ["B", "6c", 0, 0, 0.2252], ["O", "18f", 0.0336, 0.4142, 0.898]], "relaxed_in": "r²SCAN", "starting_structure": "a calculated one, made by putting other elements into a structure from the Materials Project or the Crystallography Open Database and relaxing it with the learned potential PET-OMat"}, "values": {"r²SCAN_gap_without_the_coupling_eV": 2.61, "r²SCAN_gap_with_the_coupling_eV": 2.55, "valence_top_at": "zone-boundary point k = (0.5, 0, 0.5)", "conduction_bottom_at": "zone-boundary point k = (0, 0.5, 1)", "valence_spin_splitting_meV": 0, "valence_spin_splitting_coefficient_α_eV_Å": 0, "conduction_spin_splitting_meV": 0, "conduction_spin_splitting_coefficient_α_eV_Å": 0}, "ground_state": {"method": "r²SCAN", "program": "dft", "energy_above_hull_meV_per_atom": 26, "magnetic_order": "none"}, "notes_on_the_results": {"notes": ["Without the coupling, neither edge is a threefold level that lies clear of the other bands, so no split-off energy is given."]}, "run_times": {"this_property": ["r²SCAN+SOC single point with band energies (10 atoms, 81 k-points, with a search for the band edges over many further k-points): 9 s on 16 vCPUs (AMD EPYC)."]}}